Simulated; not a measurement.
{"formula": "Mg2InBi", "space_group": "P4/mmm", "property": "Bader charges", "method": {"name": "r²SCAN+rVV10, with Bader's analysis of the density", "program": "our DFT code", "known_error": "In our tests on over 100 crystals, our DFT code's and VASP's mean charges of an element differed by 0.01 e in the median, and by about 0.3 e at most, in perchlorates, where our DFT code's match a calculation with all the electrons."}, "notes": ["A Bader charge is not an oxidation state: in a salt it's usually smaller, and in an alloy it also counts how the atoms share the space.", "Our own script averages the atoms' charges, and gives any maximum of the density on a bond between two like atoms of a non-metal or metalloid to those atoms.", "Electrons between the atoms, as in an electride, count as an atom's unless the density has a maximum there.", "The values leave out spin–orbit coupling."], "values": {"mean_charges_e": {"Mg": 1.41, "In": -1.15, "Bi": -1.67}, "mean_basin_volumes_Å3": {"Mg": 8.8, "In": 37.0, "Bi": 43.9}}, "structure": {"cell": {"a": 4.832, "c": 4.215}, "sites": [["Mg", "2e", 0, 0.5, 0.5], ["In", "1a", 0, 0, 0], ["Bi", "1c", 0.5, 0.5, 0]], "relaxed_in": "r²SCAN+rVV10", "starting_structure": "a calculated one from the Alexandria database"}, "ground_state": {"method": "r²SCAN+rVV10", "program": "our DFT code", "energy_above_hull_meV_per_atom": 119, "magnetic_order": "none"}, "run_times": {"this_property": ["Our DFT code, r²SCAN+rVV10 single point with Bader charges (4 atoms, 2,178 k-points): 31 s on 4 vCPUs (Intel Xeon)."]}}